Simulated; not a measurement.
{"formula": "Mg2SnSiP4", "space_group": "I-4", "property": "quasiparticle band gap", "method": {"name": "G₀W₀ from r²SCAN, without phonons or spin–orbit coupling, but for the values that name the coupling", "program": "dft", "known_error": "In our tests on 16 semiconductors with heavy atoms, none an oxide, G₀W₀ from r²SCAN missed the measured band gap by 0.2 eV on average without spin–orbit coupling, and by 0.13 with it."}, "notes": ["Those differ slightly, which adds to the error of any difference between the runs, and can by itself fail a check.", "For the gap with spin–orbit coupling, each band edge is moved as the coupling moves it in r²SCAN.", "The DFT code gives the quasiparticle levels, and our own scripts extrapolate them in plane waves and k-points and interpolate them onto a denser mesh of k-points."], "values": {"band_gap_eV": 2.57, "gap_type": "direct", "valence_top_at": "Γ", "conduction_bottom_at": "Γ", "least_direct_gap_eV": 2.57, "numerical_error_eV": 0.06, "quasiparticle_weight_at_valence_top": 0.76, "quasiparticle_weight_at_conduction_bottom": 0.79, "gap_between_the_same_states_in_r²SCAN_eV": 1.97, "gap_between_the_same_states_with_bare_exchange_eV": 7.1, "band_gap_with_spin_orbit_eV": 2.56, "least_direct_gap_with_spin_orbit_eV": 2.56}, "structure": {"cell": {"a": 5.8, "c": 10.888}, "sites": [["Mg", "2a", 0, 0, 0], ["Mg", "2c", 0, 0.5, 0.25], ["Sn", "2b", 0, 0, 0.5], ["Si", "2d", 0, 0.5, 0.75], ["P", "8g", 0.2287, 0.273, 0.8661]], "relaxed_in": "r²SCAN", "starting_structure": "a calculated one from the Open Quantum Materials Database"}, "ground_state": {"method": "r²SCAN", "program": "dft", "energy_above_hull_meV_per_atom": 4, "band_gap_eV": 1.97, "band_gap_with_spin_orbit_eV": 1.96, "magnetic_order": "none"}, "notes_on_the_results": {"notes": ["On 64 k-points, with the screening and the empty bands cut off at 100 eV, G₀W₀'s gap is an unconverged 2.40 eV. Extrapolating the mesh, from 32 and 64 points, changes that by +0.01 eV. Extrapolating the basis, by runs with harder PAW files and cutoffs of up to 260 eV on a coarser mesh, and by a remainder that is fitted to higher cutoffs in small cells, changes it by +0.16 eV. The numerical error is about ±0.06 eV, mostly from the basis.", "Spin–orbit coupling changes r²SCAN's gap by under 0.02 eV."]}, "run_times": {"this_property": ["G₀W₀@r²SCAN quasiparticle energies with their ground state, 3 runs (8 atoms, 445 bands, 100 eV screening cutoff): from 9 s (4 k-points) to 33 s (32 k-points) on 4 vCPUs (AMD EPYC), summing to 59 s.", "G₀W₀@r²SCAN quasiparticle energies with their ground state (8 atoms, 4×4×4 k-mesh, 445 bands, 100 eV screening cutoff): 26 s on 16 vCPUs (AMD EPYC).", "G₀W₀@r²SCAN quasiparticle energies with their ground state, 3 runs (8 atoms, 4 k-points): from 49 s (480 bands, 105 eV screening cutoff) to 14 min (1,777 bands, 260 eV screening cutoff) on 4 vCPUs (AMD EPYC), summing to 17 min.", "r²SCAN single point with band energies, 2 runs (8 atoms, 4×4×4 k-mesh): 7 s (bands at 6 k-points) and 8 s (bands at 5 k-points) on 4 vCPUs (AMD EPYC).", "r²SCAN+SOC single point with band energies (8 atoms, 4×4×4 k-mesh, with a search for the band edges over many further k-points): 11 s on 16 vCPUs (AMD EPYC).", "Together these used 81 vCPU-minutes."]}}